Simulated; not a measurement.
{"formula": "Hf2CoRh", "space_group": "P4/mmm", "property": "Bader charges", "method": {"name": "r²SCAN, with Bader's analysis of the density", "program": "our DFT code", "known_error": "In our tests on over 100 crystals, our DFT code's and VASP's mean charges of an element differed by 0.01 e in the median, and by about 0.3 e at most, in perchlorates, where our DFT code's match a calculation with all the electrons."}, "notes": ["A Bader charge is not an oxidation state: in a salt it's usually smaller, and in an alloy it also counts how the atoms share the space.", "Our own script averages the atoms' charges, and gives any maximum of the density on a bond between two like atoms of a non-metal or metalloid to those atoms.", "Electrons between the atoms, as in an electride, count as an atom's unless the density has a maximum there.", "The values leave out spin–orbit coupling.", "The remaining notes are on the crystal's structure and ground state.", "r²SCAN puts the magnetic metals Cr, Fe and Co too low in energy beside many of their compounds, so one that has been made can seem unstable, most of all where that element is among its competing phases.", "r²SCAN can give a metal moments that are too large, or that the real one lacks, and can choose the wrong order."], "caution": "The crystal's structure or ground state is in some doubt; see the notes after the results.", "values": {"mean_charges_e": {"Hf": 1.48, "Co": -1.3, "Rh": -1.66}, "mean_basin_volumes_Å3": {"Hf": 13.7, "Co": 17.6, "Rh": 21.3}}, "structure": {"cell": {"a": 3.19, "c": 6.523}, "sites": [["Hf", "2g", 0, 0, 0.2422], ["Co", "1c", 0.5, 0.5, 0], ["Rh", "1d", 0.5, 0.5, 0.5]], "relaxed_in": "r²SCAN", "starting_structure": "a calculated one from the Alexandria database"}, "ground_state": {"method": "r²SCAN", "program": "our DFT code", "energy_above_hull_meV_per_atom": 25, "magnetic_order": "antiferromagnetic"}, "notes_on_the_results": {"notes": ["The remaining notes are on the crystal's structure and ground state.", "Against the structure on which the magnetic orders were first compared, the lowest one's relaxation strains the crystal by up to 1.8%."]}, "run_times": {"this_property": ["Our DFT code, r²SCAN single point with Bader charges (8 atoms, 676 k-points, spin-polarised): 60 s on 4 vCPUs (AMD EPYC)."]}}